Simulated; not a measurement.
{"formula": "CaAg2MnBr6", "space_group": "R-3", "property": "band gap", "method": {"name": "HSE06, without phonons or spin–orbit coupling", "program": "dft"}, "notes": ["Whether the gap is direct is judged in the zone of the magnetic cell, which is twice as large as the crystal's primitive cell and folds its bands.", "Excitations within a partly filled d shell can absorb light far below this gap.", "The remaining notes are on the crystal's structure and ground state.", "r²SCAN+U+rVV10 can choose the wrong magnetic order, or give one to a crystal that really has none."], "caution": "The crystal's structure or ground state is in some doubt; see the notes after the results.", "values": {"band_gap_eV": 4.04, "gap_type": "indirect", "least_direct_gap_eV": 4.13, "sizes_of_the_largest_moments_within_atomic_spheres_μB": {"Mn": 4.58}}, "structure": {"cell": {"a": 6.983, "c": 19.555}, "sites": [["Ag", "6c", 0, 0, 0.1811], ["Ca", "3a", 0, 0, 0], ["Mn", "3b", 0, 0, 0.5], ["Br", "18f", 0.0129, 0.3593, 0.247]], "relaxed_in": "r²SCAN+U+rVV10 (U = 1.7 eV on Mn)", "starting_structure": "a calculated one from the Alexandria database"}, "ground_state": {"method": "r²SCAN+U+rVV10", "program": "dft", "energy_above_hull_meV_per_atom": 33, "band_gap_eV": 3.26, "magnetic_order": "antiferromagnetic", "kind_of_order_is_decided_in_this_method": false}, "notes_on_the_results": {"notes": ["The remaining notes are on the crystal's structure and ground state.", "The magnetic order is undecided, since the lowest states are too close to rank with confidence.", "The gap depends on the order: in r²SCAN+U+rVV10 and on the same k-points, another state, with a net moment of 5.0 μB per formula unit, has a gap that is 0.12 eV narrower."], "on_the_method": {"known_error": "We have no test on such salts of divalent manganese, and in our tests on ten ionic halides without moments, to which it gave 4 to 6 eV, HSE06 was 1.1 to 2.6 eV narrower than the measured band gap."}}, "run_times": {"this_property": ["HSE06 single point with band energies (20 atoms, 12 k-points, bands at 8 k-points, spin-polarised): 2.7 min on 16 vCPUs (Intel Xeon)."]}}